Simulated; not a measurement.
{"material": "amorphous Ge₃₇Sb₅Se₅₈", "nominal_atomic_percent": {"Ge": 37.0, "Sb": 5.0, "Se": 58.0}, "how_its_cells_were_made": "A learned potential (a NEP) cooled 6 melts of about 100 atoms (starting temperature 1200 K) at 0.7 K/ps, under 0.3 GPa, and another, PET-MAD, annealed them. VASP, in r²SCAN+rVV10 without spin, then relaxed each glass's atoms and volume at 0 K. The melts were cooled under a load, which was chosen to bring six trial glasses near their measured densities. So fast a quench leaves more disorder than a real glass has, and the composition may really crystallise or unmix.", "cell": "Number 4 of 6. One cell's values scatter about the glass's.", "atoms_in_the_cell": {"Ge": 37, "Sb": 6, "Se": 58}, "structure": {"method": "A learned potential's quench, last relaxed in r²SCAN+rVV10 by our DFT code.", "cubic_cell_side_angstrom": 14.241, "positions_angstrom": {"Ge": [[11.72, 12.63, 7.85], [5.38, 0.36, 1.3], [3.07, 10.89, 14.16], [11.02, 11.96, 10.62], [9.49, 5.13, 5.76], [6.13, 6.05, 4.4], [4.71, 9.89, 3.36], [8.38, 12.98, 8.36], [3.86, 1.9, 12.77], [0.75, 7.38, 1.1], [13.31, 9.52, 9.81], [10.85, 12.31, 3.71], [0.65, 4.08, 6.77], [11.48, 7.41, 4.07], [7.35, 2.57, 13.63], [5.61, 4.29, 10.85], [10.78, 1.32, 6.23], [11.77, 9.93, 3.55], [8.91, 5.25, 11.07], [2.27, 2.47, 9.53], [1.47, 7.42, 8.16], [4.52, 13.25, 4.39], [7.41, 8.18, 11.41], [0.18, 2.13, 12.45], [8.8, 1.39, 2.52], [13.41, 4.64, 0.67], [3.94, 6.45, 2.29], [2.39, 10.09, 11.2], [3.47, 7.05, 5.77], [7.0, 10.92, 10.87], [7.96, 12.83, 5.94], [10.81, 6.84, 14.09], [2.13, 12.57, 1.57], [1.49, 0.48, 8.16], [4.12, 8.48, 10.33], [5.11, 0.11, 7.85], [13.26, 13.63, 11.3]], "Sb": [[12.87, 11.86, 14.23], [1.27, 0.56, 5.44], [11.74, 5.49, 8.49], [0.23, 10.8, 6.38], [10.87, 14.08, 14.12], [9.39, 4.54, 2.28]], "Se": [[11.28, 5.15, 11.03], [9.16, 11.07, 5.03], [9.71, 7.17, 2.19], [9.64, 7.45, 5.84], [11.88, 9.73, 1.14], [12.26, 1.69, 11.67], [12.53, 9.46, 7.54], [5.99, 0.33, 13.23], [2.7, 5.92, 0.45], [7.88, 3.07, 10.94], [0.32, 6.39, 6.29], [6.29, 6.9, 2.17], [3.83, 1.14, 5.11], [11.04, 4.09, 4.24], [8.83, 13.47, 1.42], [8.48, 0.79, 5.1], [7.46, 4.19, 4.95], [9.66, 4.04, 7.85], [3.47, 6.51, 9.1], [6.59, 13.48, 9.77], [6.14, 12.85, 2.71], [7.85, 6.64, 9.51], [2.37, 9.38, 7.16], [12.22, 13.59, 5.48], [1.37, 9.45, 13.27], [0.39, 2.87, 4.74], [3.08, 13.0, 8.44], [5.15, 7.54, 12.21], [4.86, 9.8, 0.89], [13.3, 3.37, 8.36], [0.29, 2.58, 0.54], [5.9, 7.71, 5.99], [6.41, 2.26, 2.22], [13.75, 5.73, 2.67], [9.5, 12.77, 12.34], [10.13, 0.36, 8.59], [14.16, 9.68, 4.12], [14.09, 13.06, 1.95], [2.87, 3.74, 7.56], [2.81, 8.2, 3.52], [13.51, 14.18, 8.84], [0.17, 7.46, 10.15], [4.5, 1.89, 10.26], [11.04, 4.19, 0.21], [9.05, 10.84, 9.22], [2.76, 11.7, 3.83], [5.61, 12.2, 6.26], [5.28, 3.97, 13.37], [13.92, 6.26, 13.29], [11.68, 9.71, 11.47], [3.01, 0.56, 1.43], [1.43, 3.86, 11.31], [1.29, 0.08, 12.13], [3.81, 11.82, 12.08], [4.05, 4.84, 4.11], [8.37, 6.34, 13.14], [5.77, 9.66, 9.1], [0.71, 11.25, 9.92]]}}, "density": {"method": "The volume that VASP's r²SCAN+rVV10 gave after the learned potential's quench.", "known_error": "It was about 4% under the measured density in 32 chalcogenide glasses and films.", "g_per_cm3": 4.6}, "thermal_conductivity": {"method": "Calculated by the harmonic theory of Allen and Feldman, in r²SCAN+rVV10 without spin, by our plane-wave PAW DFT code. That relaxed the cell's atoms again at its volume, to 0.003 eV/Å, and found its force constants by perturbation theory, at 300 eV and Γ. They were interpolated to 4×4×4 wavevectors, with the long-ranged forces of the Born charges. A mode's diffusivity sums its couplings to the others by the heat flux, and we gave that sum's delta function a Gaussian's standard deviation of 0.4 meV, which is four spacings of the lower half of the modes. The modes have Bose–Einstein statistics, and the structure is frozen at every temperature. Anharmonicity, the long free paths of sound waves, any electrons' heat and a film's interfaces are left out.", "known_error": "It usually reads low, and it failed its check on changes. For about 35 chalcogenide glasses and films at room temperature, it gave a median of about 0.75 of the measured value, and 0.6 to 1.15 for eight in ten. Most bulk selenides read about 0.7, as did Ge₂Sb₂Te₅, the best-measured film, while one laboratory's films and two Te-rich glasses mostly read high. It followed the changes among bulk Ge–Ga–Se glasses, but among like tellurides it did worse than assuming none. Other temperatures are unchecked, and many such glasses soften or crystallise below 600 K.", "at_300_k_w_per_m_k": 0.17, "along_x_y_and_z_at_300_k_w_per_m_k": [0.195, 0.143, 0.172], "by_temperature_w_per_m_k": {"100 K": 0.152, "150 K": 0.163, "200 K": 0.167, "250 K": 0.169, "300 K": 0.17, "400 K": 0.171, "500 K": 0.172, "600 K": 0.172}}, "dielectric_response": {"method": "Perturbation theory in r²SCAN+rVV10 by our DFT code, on one shifted k-point, with the ions' part from the harmonic modes at Γ. One soft mode can dominate that part in a cell.", "known_error": "These weren't checked against measurements, and defect levels in a quenched cell's gap can inflate them. In 99 chalcogenide cells the electronic constant was a median 6% above that of a method in VASP, and the static one 9%. In this cell, the program warned that the k-points may be too few for this response.", "electronic_dielectric_constant": 9.23, "static_dielectric_constant": 15.9, "mean_born_charges_e": {"Ge": 2.24, "Sb": 2.3, "Se": -1.67}}, "run_times": ["r²SCAN+rVV10 relaxation, perturbation theory with a field and Allen–Feldman sums in our DFT code (101 atoms): 990 s on 16 vCPUs (AMD EPYC)."]}